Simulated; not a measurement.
{"formula": "La8IrAu2C", "space_group": "P-1", "property": "orbital make-up of the electronic states", "method": {"name": "r²SCAN, with Löwdin's projections of the states", "program": "our DFT code", "known_error": "In our tests on 61 crystals, our DFT code and VASP agreed within 0.05 eV on a centre and 1 point on a share nine times in ten, but another choice of orbitals often changes a share by 10 to 60% of itself, and typically moves a centre by 0.1 eV, or by 0.3 for an early metal's d and 0.7 for a metal's p."}, "notes": ["Our DFT code projects the states on free atoms' orbitals, made orthogonal by Löwdin's method, and our own script averages over energy, so counts and shares are approximate.", "A shell's centre is the mean energy of the middle 80% of its filled states, over all its element's atoms, and its marks are the means around their 10% and 90% points. Its count includes its share of the bonds, so a formally empty shell has one too.", "Energies are from the Fermi level, and states are counted down to −12 eV, or −17 for La 5d and C 2p. A shell may have gaps between its marks, so its centre is a mean and needn't be a level. Weight in a distant band can pull a mark far out, and the centre too.", "Densities of states are of both spins, and are converged to about 5%, except beside narrow peaks and in dips. Those at the Fermi level are averaged over about 0.1 eV, so beside a steep edge they take in its tail.", "The rest of the states lies in shells that aren't named, such as most elements' outer s, or in no orbital, as between the atoms. Most metals' empty p shells aren't projected on, so their neighbours' counts and shares take in part of that weight.", "The d shell of La is wide enough to take in part of the neighbours' states, so its weight in the filled states and at the Fermi level can be too high.", "The f shell of La is empty in the free atom, so its count is mixed in from other states, and its weight in the filled states and at the Fermi level depends much on the projection.", "These states are calculated without spin–orbit coupling, which would split Au 5d and Ir 5d.", "The remaining notes are on the crystal's structure and ground state.", "r²SCAN can give a metal moments that are too large, or that the real one lacks, and can choose the wrong order."], "structure": {"cell": {"a": 6.749, "b": 7.223, "c": 7.804, "alpha": 95.9, "beta": 103.17, "gamma": 92.54}, "sites": [["La", "2i", 0.1647, 0.6977, 0.4222], ["La", "2i", 0.2239, 0.6292, 0.9649], ["La", "2i", 0.2388, 0.1849, 0.3143], ["La", "2i", 0.2709, 0.0887, 0.7856], ["Ir", "1a", 0, 0, 0], ["Au", "2i", 0.4394, 0.4624, 0.6867], ["C", "1b", 0, 0, 0.5]], "relaxed_in": "r²SCAN", "starting_structure": "a calculated one from the Alexandria database"}, "values": {"filled_shells": {"La 5d": {"electrons_per_atom": 2.1, "centre_eV": -1.6, "lower_mark_eV": null, "upper_mark_eV": -0.2}, "La 4f": {"electrons_per_atom": 0.2, "centre_eV": -1.64, "lower_mark_eV": -4.3, "upper_mark_eV": -0.2}, "Ir 5d": {"electrons_per_atom": 7.9, "centre_eV": -2.84, "lower_mark_eV": -3.3, "upper_mark_eV": -2.3}, "Au 5d": {"electrons_per_atom": 9.5, "centre_eV": -4.94, "lower_mark_eV": -5.3, "upper_mark_eV": -4.6}, "C 2p": {"electrons_per_atom": 3.1, "centre_eV": -1.93, "lower_mark_eV": -2.5, "upper_mark_eV": -0.8}}, "states_at_the_fermi_level_per_eV_per_atom": 0.89, "mean_states_per_eV_per_atom_in_ranges_from_the_fermi_level": {"−1.5 to 0 eV": 0.8, "−0.3 to 0 eV": 0.9, "0 to 0.3 eV": 1.05, "0 to 1.5 eV": 1.22}, "shares_at_the_fermi_level_percent": {"La 5d": 72, "La 4f": 7, "Ir 5d": 2, "C 2p": 2, "Au 5d": 1, "the rest": 16}, "states_at_the_fermi_level_per_eV_per_atom_of_its_element": {"La 5d": 0.96, "La 4f": 0.093, "Ir 5d": 0.21, "Au 5d": 0.059, "C 2p": 0.18}}, "ground_state": {"method": "r²SCAN", "program": "our DFT code", "energy_above_hull_meV_per_atom": 75, "magnetic_order": "ferromagnetic"}, "notes_on_the_results": {"notes": ["Part of La 5d lies far down, among the s bands, which pull its lower mark down to −4.6 eV, so that isn't given as a value.", "Within 1.5 eV of the Fermi level the density of states, per eV and atom and averaged over about 0.1 eV, is highest (1.77) at the upper end of that range. Within 1.5 eV of the Fermi level it is lowest (0.41) at the lower end of that range."]}, "run_times": {"this_property": ["Our DFT code, r²SCAN single point with density of states, 2 runs (12 atoms, 150 k-points, 810-point k-mesh for the density of states, spin-polarised): 15 to 17 min each on 16 vCPUs (Intel Xeon)."]}}